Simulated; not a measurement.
{"material": "amorphous Al₅₈Si₄₂ oxide", "family": "silicate glasses and oxynitrides", "design": {"base": "Al", "second": "Si", "second_percent": 42, "third": null, "third_percent": 0, "fourth": null, "fourth_percent": 0, "nitrogen": 0}, "nominal_atomic_percent": {"Al": 21.4, "O": 63.1, "Si": 15.5}, "method": "One cell of this glass, which learned potentials quenched from the melt and DFT then relaxed. One cell's values scatter about the glass's. Springs kept the hot anions from pairing. So fast a quench leaves more disorder than a real glass has, and the composition may really crystallise or unmix. VASP then calculated the cells in r²SCAN+rVV10 at one k-point, without spin. A learned potential proposes how the ions follow a strain or a field, and directions in which it slides are pinned. That can leave one cell's modulus a fifth too high. The moduli are Voigt's averages, an upper bound. Neighbours are counted within 1.32 times the cation's usual distance to its three nearest anions, and their means are over the cations. The mean bond length averages each kind of bond's median. The formation energy is from the elements' crystals and molecules, with no correction. The electrons' responses are plain r²SCAN's. The spectrum is of independent electrons on a finer mesh, with the empty bands raised by HSE06's shift. Tauc's line is fitted where α is 30,000 to 200,000 per cm, and no gap is given where it ends well below the cells' lowest transitions. The index is at 633 nm, from ε∞ in a finite field, with that spectrum's dispersion.", "check_against_measurements": {"summary": "Against measurements on dense films and bulk glasses of oxides and oxynitrides, this method's mean error, and its root-mean-square error in a change, were: density 1% low and 5% (45 cases); Young's modulus 18% low and 21% (29 cases); index 1% high and 3% (34 cases); dielectric constant κ 3% low and 37% (76 cases); Tauc gap 13% low and 23% (31 cases, and 1 with no value). Over amorphous materials of all sorts, they were 1% high and 2% for 50 bond lengths, and 1% high and 13% for 53 coordination numbers. No formation energy or thermal conductivity was compared.", "properties": {"density": {"bar": "met", "least_change_taken_as_resolved": "12%"}, "Young's modulus": {"bar": "missed, with an error in a change of 21% (23% among films), against a bar of 11% and 64% for predicting no change", "least_change_taken_as_resolved": "26%"}, "refractive index": {"bar": "missed, with an error in a change of 4.1% among films, against a bar of 3.5% and 19% for predicting no change", "least_change_taken_as_resolved": "7%"}, "dielectric constant κ": {"bar": "missed, with an error in a change of 37% (45% among films), against a bar of 15% and 90% for predicting no change", "least_change_taken_as_resolved": "45%"}, "Tauc gap": {"bar": "missed, with an error in a change of 23%, against a bar of 9% and 39% for predicting no change", "least_change_taken_as_resolved": "26%"}, "mean bond length": {"bar": "missed, with an error in a change of 2.7% among films, against a bar of 2% and 22% for predicting no change", "least_change_taken_as_resolved": "4%"}, "mean coordination number": {"bar": "missed, with an error in a change of 13% (15% among films), against a bar of 10% and 69% for predicting no change", "least_change_taken_as_resolved": "17%"}}}, "atoms_in_the_cell": {"Al": 22, "O": 65, "Si": 16}, "density_g_per_cm3": 2.964, "youngs_modulus_gpa": 137.237, "mean_coordination": 4.474, "mean_bond_length_angstrom": 1.755, "formation_energy_ev_per_atom": -3.068, "static_dielectric_constant": 6.853, "refractive_index": 1.626, "tauc_gap_ev": 5.978, "bulk_modulus_gpa": 93.499, "shear_modulus_gpa": 54.66, "electronic_dielectric_constant": 2.61, "hse06_gap_between_levels_at_gamma_ev": 5.814, "failures": [], "structure_from_the_learned_potential": {"cubic_cell_side_angstrom": 10.536, "positions_angstrom": {"Al": [[4.361, 4.107, 7.54], [5.994, 8.265, 3.974], [10.121, 5.612, 2.547], [3.082, 8.598, 5.13], [5.257, 3.537, 10.184], [1.188, 8.369, 3.084], [1.35, 2.629, 1.894], [3.754, 8.985, 1.883], [7.259, 4.136, 2.113], [9.589, 2.646, 3.581], [5.419, 9.142, 6.844], [1.72, 7.604, 0.662], [7.379, 10.129, 8.476], [7.627, 6.75, 0.59], [4.974, 6.472, 1.522], [3.879, 5.467, 4.82], [3.418, 7.21, 7.423], [9.967, 6.125, 9.869], [0.487, 0.096, 1.706], [5.535, 0.448, 0.85], [0.875, 2.218, 6.389], [1.229, 4.22, 4.473]], "O": [[1.828, 9.252, 1.356], [8.995, 0.033, 5.469], [6.725, 5.757, 1.737], [2.93, 8.996, 6.915], [3.613, 7.829, 9.077], [8.48, 2.486, 4.94], [3.401, 7.285, 1.059], [3.378, 2.813, 2.541], [3.242, 6.896, 5.573], [4.545, 4.582, 0.892], [0.3, 7.737, 9.98], [2.857, 8.909, 3.453], [10.238, 1.747, 2.144], [9.325, 7.808, 5.89], [8.856, 9.292, 8.844], [0.888, 9.624, 8.292], [8.435, 3.778, 8.195], [5.908, 4.506, 8.733], [7.731, 8.946, 3.958], [8.166, 6.112, 9.391], [8.957, 1.924, 9.918], [0.962, 6.885, 2.114], [1.927, 0.849, 6.524], [9.34, 5.829, 0.909], [4.594, 1.853, 0.175], [7.13, 0.971, 1.594], [1.21, 3.907, 6.803], [0.475, 2.634, 4.707], [6.975, 3.255, 0.397], [4.69, 9.498, 0.32], [8.074, 8.334, 1.278], [2.877, 0.618, 8.972], [9.19, 6.978, 3.271], [3.031, 5.457, 7.816], [0.206, 5.651, 4.677], [0.632, 5.121, 9.156], [1.911, 2.323, 0.258], [5.242, 7.326, 7.116], [6.734, 0.709, 9.779], [5.89, 3.394, 2.922], [4.803, 0.214, 7.063], [1.091, 8.164, 4.874], [5.258, 8.05, 2.459], [10.383, 10.339, 0.134], [0.895, 4.18, 2.651], [2.872, 4.133, 4.811], [0.833, 6.573, 7.028], [7.218, 9.229, 6.629], [3.851, 1.203, 4.659], [8.851, 4.091, 2.825], [1.894, 0.974, 2.685], [5.071, 5.048, 6.095], [5.859, 7.139, 10.478], [10.168, 9.372, 2.781], [3.742, 3.272, 9.05], [6.412, 6.772, 4.743], [6.391, 1.056, 5.267], [4.718, 2.7, 6.652], [7.426, 5.79, 6.969], [5.935, 9.087, 8.67], [4.895, 9.011, 5.109], [4.423, 0.238, 2.302], [7.858, 1.276, 7.469], [10.314, 1.901, 7.67], [4.288, 5.504, 3.093]], "Si": [[7.612, 1.695, 0.242], [3.144, 1.947, 9.847], [10.34, 9.333, 9.454], [4.498, 4.003, 2.446], [7.91, 1.259, 5.734], [6.114, 6.281, 6.206], [3.444, 1.231, 3.127], [4.9, 1.327, 5.916], [2.212, 10.342, 7.696], [8.407, 9.068, 5.541], [0.191, 7.01, 5.578], [7.451, 5.027, 8.378], [1.381, 5.175, 7.735], [4.987, 8.321, 9.756], [8.809, 8.394, 2.692], [8.959, 2.262, 8.335]]}}, "structure_relaxed_by_dft": {"cubic_cell_side_angstrom": 10.529, "positions_angstrom": {"Al": [[4.361, 4.101, 7.53], [5.996, 8.273, 3.967], [10.11, 5.614, 2.553], [3.08, 8.593, 5.126], [5.245, 3.536, 10.173], [1.191, 8.374, 3.082], [1.348, 2.632, 1.898], [3.754, 8.973, 1.88], [7.251, 4.133, 2.117], [9.576, 2.647, 3.583], [5.418, 9.129, 6.838], [1.72, 7.595, 0.667], [7.364, 10.12, 8.461], [7.621, 6.744, 0.597], [4.974, 6.466, 1.525], [3.874, 5.464, 4.816], [3.419, 7.198, 7.413], [9.958, 6.121, 9.868], [0.485, 0.103, 1.706], [5.523, 0.444, 0.836], [0.879, 2.213, 6.38], [1.227, 4.223, 4.466]], "O": [[1.828, 9.245, 1.356], [9.0, 0.042, 5.469], [6.719, 5.754, 1.744], [2.934, 8.987, 6.911], [3.601, 7.816, 9.065], [8.479, 2.501, 4.953], [3.401, 7.274, 1.062], [3.361, 2.808, 2.538], [3.242, 6.892, 5.569], [4.537, 4.582, 0.891], [0.294, 7.734, 9.985], [2.862, 8.908, 3.451], [10.228, 1.75, 2.15], [9.324, 7.813, 5.894], [8.844, 9.289, 8.836], [0.887, 9.604, 8.287], [8.443, 3.776, 8.188], [5.906, 4.496, 8.726], [7.73, 8.951, 3.956], [8.158, 6.107, 9.39], [8.95, 1.919, 9.913], [0.961, 6.883, 2.122], [1.924, 0.841, 6.511], [9.328, 5.832, 0.917], [4.584, 1.853, 0.17], [7.121, 0.96, 1.592], [1.213, 3.896, 6.806], [0.475, 2.636, 4.7], [6.964, 3.255, 0.402], [4.685, 9.484, 0.317], [8.067, 8.334, 1.275], [2.875, 0.609, 8.962], [9.18, 6.978, 3.278], [3.039, 5.447, 7.802], [0.203, 5.646, 4.678], [0.639, 5.122, 9.16], [1.903, 2.32, 0.26], [5.244, 7.316, 7.107], [6.715, 0.709, 9.765], [5.88, 3.394, 2.926], [4.813, 0.211, 7.062], [1.096, 8.163, 4.873], [5.26, 8.049, 2.455], [10.38, 10.336, 0.134], [0.892, 4.189, 2.646], [2.871, 4.129, 4.806], [0.839, 6.566, 7.027], [7.214, 9.236, 6.627], [3.847, 1.186, 4.655], [8.841, 4.092, 2.828], [1.883, 0.966, 2.684], [5.073, 5.043, 6.083], [5.856, 7.124, 10.471], [10.164, 9.37, 2.784], [3.732, 3.271, 9.036], [6.425, 6.784, 4.734], [6.392, 1.053, 5.251], [4.714, 2.699, 6.634], [7.433, 5.784, 6.961], [5.929, 9.071, 8.661], [4.894, 9.003, 5.105], [4.412, 0.238, 2.286], [7.844, 1.274, 7.467], [10.306, 1.888, 7.654], [4.285, 5.506, 3.093]], "Si": [[7.601, 1.692, 0.238], [3.134, 1.944, 9.833], [10.326, 9.324, 9.45], [4.485, 3.999, 2.447], [7.906, 1.265, 5.734], [6.124, 6.274, 6.192], [3.434, 1.224, 3.125], [4.901, 1.32, 5.909], [2.206, 10.326, 7.688], [8.404, 9.072, 5.541], [0.191, 7.009, 5.579], [7.451, 5.021, 8.372], [1.387, 5.168, 7.736], [4.981, 8.305, 9.744], [8.803, 8.394, 2.692], [8.955, 2.253, 8.328]]}}, "run_times": ["melt and quench on the learned potential PET-MAD-S 1.6, 6 runs (100 to 103 atoms): 3,483 to 9,399 s each on 4 vCPUs (AMD EPYC, Intel Xeon).", "r²SCAN+rVV10 relaxation in VASP, 6 runs (100 to 103 atoms): 179 to 346 s each on 16 vCPUs (AMD EPYC, Intel Xeon).", "r²SCAN response to a field in VASP, 4 runs (103 atoms): 482 to 1,229 s each on 16 vCPUs (AMD EPYC, Intel Xeon).", "r²SCAN+rVV10 force constants in VASP, 4 runs (103 atoms): 331 to 470 s each on 16 vCPUs (AMD EPYC, Intel Xeon).", "r²SCAN+rVV10 elastic constants in VASP, 5 runs (100 to 103 atoms): 542 to 829 s each on 16 vCPUs (AMD EPYC, Intel Xeon).", "HSE06 levels in VASP, 4 runs (103 atoms): 75 to 97 s each on 16 vCPUs (AMD EPYC, Intel Xeon).", "r²SCAN optical spectrum in VASP, 4 runs (103 atoms): 328 to 676 s each on 16 vCPUs (AMD EPYC, Intel Xeon).", "r²SCAN+rVV10 elastic constants in VASP, with no result: 1,014 s on 16 vCPUs (AMD EPYC)."]}